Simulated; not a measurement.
{"formula": "K2CuGa3Se6", "space_group": "C2/c", "property": "relaxed structure and ground state", "method": {"name": "PBEsol", "program": "dft", "in_general": "The crystal is relaxed with density functional theory in a plane-wave PAW code, using PBEsol, a GGA functional, with spin. DFT starts from a learned potential's guess (PET-MAD or PET-OMat) where that lies near the starting structure, and from the starting structure too where the guess goes far. A few collinear magnetic orders are tried wherever a moment survives, and the relaxation keeps the starting symmetry unless such an order lowers it. All this is at 0 K, for perfectly ordered crystals, without zero-point energy, spin–orbit coupling, a Hubbard U or long-range dispersion forces."}, "values": {"volume_Å3_per_atom": 25.85, "density_g_per_cm3": 4.41, "formation_energy_eV_per_atom": -0.788, "band_gap_eV": 1.22, "least_direct_gap_eV": 1.22, "magnetic_order": "none"}, "structure": {"cell": {"a": 10.974, "b": 10.996, "c": 20.752, "beta": 97.66}, "sites": [["K", "8f", 0.085, 0.1916, 0.0801], ["K", "8f", 0.1702, 0.434, 0.4198], ["Cu", "8f", 0.2506, 0.313, 0.2501], ["Ga", "4e", 0, 0.0585, 0.25], ["Ga", "4e", 0, 0.5674, 0.25], ["Ga", "8f", 0.0333, 0.1873, 0.8802], ["Ga", "8f", 0.2176, 0.4369, 0.6205], ["Se", "8f", 0.0887, 0.2983, 0.5498], ["Se", "8f", 0.1006, 0.4318, 0.1818], ["Se", "8f", 0.1157, 0.0564, 0.6805], ["Se", "8f", 0.1347, 0.1943, 0.3182], ["Se", "8f", 0.1513, 0.318, 0.8194], ["Se", "8f", 0.1902, 0.076, 0.9503]], "relaxed_in": "PBEsol", "starting_structure": "a measured one from the Crystallography Open Database", "before_relaxation": {"space_group": "C2/c", "cell": {"a": 11.031, "b": 11.05, "c": 20.808, "beta": 97.71}, "sites": [["K", "8f", 0.0847, 0.1906, 0.0797], ["K", "8f", 0.1667, 0.4371, 0.4196], ["Cu", "8f", 0.2499, 0.3129, 0.2504], ["Ga", "4e", 0, 0.0569, 0.25], ["Ga", "4e", 0, 0.5678, 0.25], ["Ga", "8f", 0.0323, 0.1871, 0.8809], ["Ga", "8f", 0.2174, 0.4381, 0.6202], ["Se", "8f", 0.0854, 0.302, 0.5499], ["Se", "8f", 0.101, 0.4343, 0.1808], ["Se", "8f", 0.1129, 0.0582, 0.6795], ["Se", "8f", 0.1355, 0.1903, 0.3184], ["Se", "8f", 0.1479, 0.3168, 0.8204], ["Se", "8f", 0.1862, 0.0725, 0.9505]]}}, "measured": ["Measured at an unlisted temperature: a = 11.031 Å, b = 11.050 Å, c = 20.808 Å and β = 97.71° (Ma et al., Inorganic Chemistry, 2003; COD 4313156). The relaxed volume is 1.3% smaller. In the measured cell, the relaxed fractional coordinates put every atom within 0.06 Å of its measured place."], "notes_on_the_results": {"notes": ["Relaxed K₂CuGa₃Se₆: space group C2/c, 48 atoms in the primitive cell, 25.85 Å³ per atom, 4.41 g/cm³", "Neighbours: K1 and K2 have 7 Se at 3.30 to 3.67 Å [1 more Se at 4.20 Å]. Cu has 4 Se (2 at 2.39 and 2 at 2.41 Å) [CuSe₄ tetrahedron, angles 105 to 116°]. Ga1, Ga2, Ga3 and Ga4 have 4 Se at 2.40 to 2.43 Å [GaSe₄ tetrahedron, angles 103 to 117°]. Se1 and Se6 have 2 Ga at 2.43 Å (106° apart) and 3 K at 3.30 to 3.67 Å. Se2, Se3, Se4 and Se5 have 2 Ga at 2.40 to 2.42 Å, 1 Cu at 2.39 to 2.41 Å and 2 K at 3.34 to 3.42 Å. The shortest Ga–Ga distance is 3.80 Å, Cu–Ga 3.83 Å, K–K 3.87 Å and K–Cu 3.97 Å.", "Formation energy: −0.788 eV per atom, from bcc K (space group Im-3m), fcc Cu (space group Fm-3m), α-Ga (space group Cmce) and trigonal Se (space group P3_121).", "Magnetism: no moments survive from a start with parallel spins.", "Band gap (PBEsol): 1.22 eV, direct, at Γ."]}, "run_times": {"this_calculation": ["The learned potential PET-MAD, first guess at the structure, which DFT may not use (48 atoms): 14 s on 4 vCPUs (AMD EPYC).", "PBEsol single point, 2 runs (48 atoms): 29 s (9 k-points, spin-polarised) and 34 s (36 k-points) on 16 vCPUs (AMD EPYC).", "PBEsol relaxation (48 atoms, 9 k-points, 5 steps): 29 s on 16 vCPUs (AMD EPYC).", "PBEsol single point with band energies, 4 runs (48 atoms, 9 k-points): from 13 s (bands at 5 k-points) to 43 s (bands at 32 k-points) on 16 vCPUs, summing to 1.7 min.", "Together these used 52 vCPU-minutes."]}}